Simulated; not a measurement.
{"formula": "C10H11N3O2", "space_group": "P-1", "property": "orbital make-up of the electronic states", "method": {"name": "r²SCAN+rVV10, with Löwdin's projections of the states", "program": "our DFT code", "known_error": "In our tests on 61 crystals, our DFT code and VASP agreed within 0.05 eV on a centre and 1 point on a share nine times in ten, but another choice of orbitals often changes a share by 10 to 60% of itself, and typically moves a centre by 0.1 eV, or by 0.3 for an early metal's d and 0.7 for a metal's p."}, "notes": ["Our DFT code projects the states on free atoms' orbitals, made orthogonal by Löwdin's method, and our own script averages over energy, so counts and shares are approximate.", "A shell's centre is the mean energy of the middle 80% of its filled states, over all its element's atoms, and its marks are the means around their 10% and 90% points. Its count includes its share of the bonds, so a formally empty shell has one too.", "Energies are from the valence-band top, and states are counted down to −12 eV. A shell may have gaps between its marks, so its centre is a mean and needn't be a level. Weight in a distant band can pull a mark far out, and the centre too.", "The shares of the highest filled and the lowest empty state are means over any states that are degenerate with them. Those within 0.3 eV can differ, since a flatter band nearby can outweigh that state.", "The rest of the states lies in shells that aren't named, such as most elements' outer s, or in no orbital, as between the atoms."], "caution": "Some of these results are doubtful; see the notes after them.", "structure": {"cell": {"a": 4.167, "b": 11.225, "c": 11.642, "alpha": 114.96, "beta": 99.28, "gamma": 95.86}, "sites": [["C", "2i", 0.0064, 0.1808, 0.301], ["C", "2i", 0.0481, 0.216, 0.1988], ["C", "2i", 0.205, 0.1499, 0.1055], ["C", "2i", 0.2538, 0.1867, 0.0003], ["C", "2i", 0.3146, 0.717, 0.4209], ["C", "2i", 0.393, 0.7595, 0.3277], ["C", "2i", 0.397, 0.4412, 0.7837], ["C", "2i", 0.3893, 0.5921, 0.4067], ["C", "2i", 0.4689, 0.4839, 0.6916], ["C", "2i", 0.4654, 0.3204, 0.7729], ["H", "2i", 0.0505, 0.6974, 0.7995], ["H", "2i", 0.1007, 0.0942, 0.303], ["H", "2i", 0.1089, 0.8757, 0.5255], ["H", "2i", 0.1317, 0.1061, 0.9042], ["H", "2i", 0.1578, 0.2771, 0.0116], ["H", "2i", 0.3071, 0.065, 0.1071], ["H", "2i", 0.284, 0.5015, 0.8609], ["H", "2i", 0.3265, 0.5579, 0.4755], ["H", "2i", 0.4144, 0.5784, 0.6973], ["H", "2i", 0.4109, 0.2825, 0.8403], ["H", "2i", 0.5165, 0.2029, -0.0011], ["O", "2i", 0.176, 0.9503, 0.4109], ["O", "2i", 0.4362, 0.9217, 0.2568], ["N", "2i", 0.1401, 0.7474, 0.6113], ["N", "2i", 0.176, 0.7889, 0.5198], ["N", "2i", 0.333, 0.8831, 0.3316]], "relaxed_in": "r²SCAN+rVV10", "starting_structure": "a measured one from the Crystallography Open Database"}, "values": {"filled_shells": {"C 2p": {"electrons_per_atom": 2.8, "centre_eV": -5.48, "lower_mark_eV": -9.7, "upper_mark_eV": -1.8}, "H 1s": {"electrons_per_atom": 0.7, "centre_eV": -6.32, "lower_mark_eV": -10.3, "upper_mark_eV": -3.6}, "O 2p": {"electrons_per_atom": 4.4, "centre_eV": -4.33, "lower_mark_eV": -9.1, "upper_mark_eV": -2.0}, "N 2p": {"electrons_per_atom": 2.9, "centre_eV": -6.39, "lower_mark_eV": -10.7, "upper_mark_eV": -1.3}}, "shares_within_0.3_eV_of_the_valence_band_top_percent": {"C 2p": 58, "N 2p": 32, "O 2p": 7, "H 1s": 2, "the rest": 1}, "shares_within_0.3_eV_of_the_conduction_band_bottom_percent": {"O 2p": 35, "C 2p": 34, "N 2p": 27, "H 1s": 1, "the rest": 3}, "shares_of_the_highest_filled_state_percent": {"C 2p": 57, "N 2p": 31, "O 2p": 9, "H 1s": 1, "the rest": 1}, "shares_of_the_lowest_empty_state_percent": {"C 2p": 36, "O 2p": 36, "N 2p": 25, "the rest": 2}}, "ground_state": {"method": "r²SCAN+rVV10", "program": "our DFT code", "energy_above_hull_meV_per_atom": 362, "magnetic_order": "none"}, "notes_on_the_results": {"notes": ["What a shell has below the lowest energy that is counted, as in the 2s bands of N, O and F, is left out, so its count can be short. That limit may run through a band here, so the marks and centres of H 1s and N 2p may depend on it.", "The remaining notes are on the crystal's structure and ground state.", "Its volume ends 9% smaller than in the measured structure from which it began. The calculation leaves out thermal and zero-point expansion.", "In our tests on crystals of molecules, so narrow a gap in r²SCAN+rVV10 was typically 25 to 40% narrower than HSE06's, which may itself be too narrow."]}, "run_times": {"this_property": ["Our DFT code, r²SCAN+rVV10 single point with density of states (52 atoms, 54 k-points, 504-point k-mesh for the density of states): 2.5 min on 16 vCPUs (Intel Xeon)."]}}